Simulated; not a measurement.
{"pair": "Be–Pd", "atomic_numbers": [4, 46], "series": ["Short-range repulsion between Be and another atom", "Short-range repulsion between Pd and another atom"], "about": "The energy of two neutral atoms as they're pushed together, over that of the separate atoms in the same method. It sets how an ion scatters and slows in plasma etching, sputtering and implantation. Each value is that of the lowest electronic state found with the nuclei at rest. A real collision can be too fast to stay in that state, and can eject electrons, and in a solid the neighbours change the last few eV.", "method": "All-electron calculations in PySCF, spin-unrestricted, with scalar relativity (spin-free X2C), Gaussian nuclei, density fitting and no spin–orbit coupling. The basis is Dyall's uncontracted all-electron triple-zeta one, to which we added even-tempered diffuse functions, and d and f functions in its gaps. It has no counterpoise correction. Of the functionals, r²SCAN is the main one, and only ωB97M-V has a term for dispersion.", "search": "At each distance r²SCAN searched the spins and the numbers of filled σ, π, δ and φ orbitals, in the like double-zeta basis, with real orbitals and the symmetry C2v. It moved one electron at a time, tried the neighbouring distances' configurations and orbitals, and tried opposite spins on the two atoms. The other methods ranked up to twelve of its configurations within 2 eV of its lowest, in that basis. Its own lowest few and each of theirs were then run in the triple-zeta basis, where each method gives its lowest. They all start from r²SCAN's orbitals, so they can miss a state that it puts higher or lacks, as where Hartree–Fock would part the two spins further, or slide into another of the same symmetry. No solution's stability was tested, so one may be a saddle point, and too high. For each free atom, up to eight within 2 eV were run in every method. A d-block atom was also run from every high-spin filling of its s and d orbitals, and of their hybrids. Under about 100 eV, Hartree–Fock then made a like search of its own for the pair, and gives the lower of its two results. MP2 and CCSD(T) weren't run on that search's states.", "correlated_methods": "CCSD(T) is unrestricted MP2 in the triple-zeta basis, plus the difference between CCSD(T) and MP2 in the double-zeta one, without its highest empty orbitals. For the pair it's the lowest over the configurations that are lowest in r²SCAN, ωB97M-V or MP2. A run with an amplitude over 0.6 has broken down, and isn't counted, for the pair or for an atom. CCSD(T) also needs the same Hartree–Fock determinant in both bases. So under 100 eV it isn't given where a jump in the difference between their MP2 correlation energies suggests otherwise, as at about 0.2% of points. MP2 and CCSD(T) correlate the outer 32 of the 50 electrons, and are given only at distances where a gap still lies between those and the rest. In MP2 tests of four heavy pairs that freeze shallow shells, that raised the repulsion by up to 4% at 20 to 110 eV, and by up to 16% at a few eV.", "formulas": "ZBL, Kr–C and Molière aren't calculations of this pair. They're the general screened Coulomb formulas that simulators of sputtering and implantation use, with the last two on Firsov's screening length, as in SDTrimSP's manual (Mutzke et al., report IPP 2019-02).", "numerical_checks": "A sample of 89 pairs was searched again, about twice as widely. Atoms with open d shells are the hardest to search, and there is one such atom in 39 of those pairs, and two in 14. Of the sample's 1845 distances, the second search was over 0.05 eV lower at 5 (at worst by 0.08 eV, for Mg–La at 2.2 Å, or 4% of its energy of 2.11 eV), and the first at 4 (at worst by 0.12 eV, for Br–Zr at 2 Å, or 7.1% of its energy of -1.67 eV). At 24 test geometries of 12 pairs, a much finer grid, exact integrals on the same density, and dropping fewer nearly dependent functions each moved r²SCAN's repulsion by at most 0.004 eV, and at most 0.7%.", "lab_check": "This sort of pair hasn't been checked against measurements, which we have only for pairs of noble gases. Pairs of noble gases missed our check against 26 curves of 14 pairs, which were fitted to the scattering of fast beams between 1954 and 1974, and mostly come from one review (Leonas, Sov. Phys. Usp. 15, 266 (1973)). At the middles of those curves, from 0.4 to 78 eV, r²SCAN's closest approach is off by a mean 5.4% (the mark was 5%, the signed mean is +3.7% and the worst 13%), CCSD(T)'s by 5.4% and the ZBL formula's by 9.7%. In its changes between pairs, of a mean 0.61 Å, r²SCAN is off by 21% (the mark was a third), with the right sign in 219 of the 222 over 0.1 Å.", "free_atoms_in_r²SCAN": {"Be": {"spin": 0, "highest_filled_level_eV": -5.75}, "Pd": {"spin": 0, "highest_filled_level_eV": -4.03, "spin_in_other_methods": {"Hartree–Fock": 2}}}, "energies_eV": [{"distance_Å": 0.125, "r²SCAN": 8472.5, "LDA": 8468.8, "PBE0": 8471.6, "ωB97M-V": 8473.4, "Hartree–Fock": 8473.1, "MP2": 8472.5, "CCSD(T)": 8472.6, "ZBL": 8761.7, "Kr–C": 8629.1, "Molière": 8262.5}, {"distance_Å": 0.15, "r²SCAN": 6139.2, "LDA": 6135.7, "PBE0": 6138.5, "ωB97M-V": 6140.1, "Hartree–Fock": 6140.0, "MP2": 6138.9, "CCSD(T)": 6139.1, "ZBL": 6364.7, "Kr–C": 6256.8, "Molière": 6001.2}, {"distance_Å": 0.2, "r²SCAN": 3622.0, "LDA": 3617.7, "PBE0": 3621.6, "ωB97M-V": 3623.2, "Hartree–Fock": 3624.4, "MP2": 3622.3, "CCSD(T)": 3622.5, "ZBL": 3689.9, "Kr–C": 3635.9, "Molière": 3511.3}, {"distance_Å": 0.25, "r²SCAN": 2336.7, "LDA": 2331.9, "PBE0": 2336.7, "ωB97M-V": 2338.0, "Hartree–Fock": 2341.5, "MP2": 2337.9, "CCSD(T)": 2338.2, "ZBL": 2321.5, "Kr–C": 2304.0, "Molière": 2258.3}, {"distance_Å": 0.3, "r²SCAN": 1553.6, "LDA": 1549.9, "PBE0": 1553.8, "ωB97M-V": 1554.8, "Hartree–Fock": 1557.3, "MP2": 1554.2, "CCSD(T)": 1554.5, "ZBL": 1542.7, "Kr–C": 1544.0, "Molière": 1549.0}, {"distance_Å": 0.35, "r²SCAN": 1058.3, "LDA": 1055.4, "PBE0": 1058.5, "ωB97M-V": 1059.3, "Hartree–Fock": 1060.8, "MP2": 1058.4, "CCSD(T)": 1058.5, "ZBL": 1067.3, "Kr–C": 1076.3, "Molière": 1112.3}, {"distance_Å": 0.4, "r²SCAN": 741.1, "LDA": 738.5, "PBE0": 741.3, "ωB97M-V": 742.0, "Hartree–Fock": 742.8, "MP2": 740.9, "CCSD(T)": 741.0, "ZBL": 762.0, "Kr–C": 772.8, "Molière": 825.7}, {"distance_Å": 0.45, "r²SCAN": 533.7, "LDA": 531.2, "PBE0": 533.9, "ωB97M-V": 534.6, "Hartree–Fock": 535.1, "MP2": 533.6, "CCSD(T)": 533.5, "ZBL": 558.0, "Kr–C": 568.0, "Molière": 628.4}, {"distance_Å": 0.5, "r²SCAN": 394.4, "LDA": 392.0, "PBE0": 394.6, "ωB97M-V": 395.3, "Hartree–Fock": 395.8, "MP2": 394.4, "CCSD(T)": 394.4, "ZBL": 417.3, "Kr–C": 425.6, "Molière": 487.2}, {"distance_Å": 0.6, "r²SCAN": 228.3, "LDA": 225.8, "PBE0": 228.5, "ωB97M-V": 229.2, "Hartree–Fock": 229.8, "MP2": 228.6, "CCSD(T)": 228.5, "ZBL": 245.3, "Kr–C": 250.3, "Molière": 304.7}, {"distance_Å": 0.7, "r²SCAN": 136.8, "LDA": 134.4, "PBE0": 137.0, "ωB97M-V": 137.8, "Hartree–Fock": 138.8, "MP2": 137.3, "CCSD(T)": 137.2, "ZBL": 151.8, "Kr–C": 154.6, "Molière": 197.6}, {"distance_Å": 0.8, "r²SCAN": 82.27, "LDA": 80.05, "PBE0": 82.55, "ωB97M-V": 83.23, "Hartree–Fock": 84.54, "MP2": 82.55, "CCSD(T)": 82.87, "ZBL": 97.65, "Kr–C": 99.17, "Molière": 131.3}, {"distance_Å": 0.9, "r²SCAN": 48.39, "LDA": 46.69, "PBE0": 48.73, "ωB97M-V": 49.37, "Hartree–Fock": 50.47, "MP2": 48.68, "CCSD(T)": 49.04, "ZBL": 64.68, "Kr–C": 65.53, "Molière": 88.72}, {"distance_Å": 1.0, "r²SCAN": 27.88, "LDA": 26.55, "PBE0": 28.28, "ωB97M-V": 28.85, "Hartree–Fock": 29.92, "MP2": 28.21, "CCSD(T)": 28.5, "ZBL": 43.86, "Kr–C": 44.33, "Molière": 60.77}, {"distance_Å": 1.1, "r²SCAN": 15.63, "LDA": 14.55, "PBE0": 16.08, "ωB97M-V": 16.6, "Hartree–Fock": 17.64, "MP2": 15.97, "CCSD(T)": 16.25, "ZBL": 30.33, "Kr–C": 30.55, "Molière": 42.05}, {"distance_Å": 1.2, "r²SCAN": 8.237, "LDA": 7.307, "PBE0": 8.712, "ωB97M-V": 9.198, "Hartree–Fock": 10.26, "MP2": 8.574, "CCSD(T)": 8.852, "ZBL": 21.33, "Kr–C": 21.36, "Molière": 29.35}, {"distance_Å": 1.3, "r²SCAN": 3.692, "LDA": 2.873, "PBE0": 4.196, "ωB97M-V": 4.655, "Hartree–Fock": 5.764, "MP2": 4.023, "CCSD(T)": 4.311, "ZBL": 15.22, "Kr–C": 15.12, "Molière": 20.63}, {"distance_Å": 1.4, "r²SCAN": 0.87, "LDA": 0.131, "PBE0": 1.395, "ωB97M-V": 1.83, "Hartree–Fock": 2.994, "MP2": 1.196, "CCSD(T)": 1.492, "ZBL": 11.01, "Kr–C": 10.8, "Molière": 14.58}, {"distance_Å": 1.5, "r²SCAN": -0.875, "LDA": -1.55, "PBE0": -0.337, "ωB97M-V": 0.075, "Hartree–Fock": 1.281, "MP2": -0.55, "CCSD(T)": -0.252, "ZBL": 8.062, "Kr–C": 7.775, "Molière": 10.36}, {"distance_Å": 1.6, "r²SCAN": -1.921, "LDA": -2.543, "PBE0": -1.381, "ωB97M-V": -0.989, "Hartree–Fock": 0.236, "MP2": -1.594, "CCSD(T)": -1.302, "ZBL": 5.97, "Kr–C": 5.633, "Molière": 7.398}], "closest_approach": {"about": "The turning point of a head-on collision with that energy in the centre-of-mass frame, by interpolating each method's energies.", "values": [{"energy_eV": 1, "distance_Å": {"r²SCAN": 1.394, "LDA": 1.363, "PBE0": 1.419, "ωB97M-V": 1.441, "Hartree–Fock": 1.52, "MP2": 1.409, "CCSD(T)": 1.424, "ZBL": 2.276, "Kr–C": 2.161, "Molière": 2.215}, "formulas'_errors_in_%_of_r²SCAN's_distance": {"ZBL": 63.2, "Kr–C": 55.0, "Molière": 58.9}, "of_the_methods_but_Hartree–Fock": {"spread_in_%_of_r²SCAN's_distance": 5.6, "against_ZBL": "all stop the atoms closer together"}}, {"energy_eV": 3, "distance_Å": {"r²SCAN": 1.32, "LDA": 1.296, "PBE0": 1.337, "ωB97M-V": 1.353, "Hartree–Fock": 1.4, "MP2": 1.331, "CCSD(T)": 1.341, "ZBL": 1.843, "Kr–C": 1.8, "Molière": 1.873}, "formulas'_errors_in_%_of_r²SCAN's_distance": {"ZBL": 39.6, "Kr–C": 36.3, "Molière": 41.9}, "of_the_methods_but_Hartree–Fock": {"spread_in_%_of_r²SCAN's_distance": 4.3, "against_ZBL": "all stop the atoms closer together"}}, {"energy_eV": 10, "distance_Å": {"r²SCAN": 1.171, "LDA": 1.157, "PBE0": 1.179, "ωB97M-V": 1.186, "Hartree–Fock": 1.205, "MP2": 1.177, "CCSD(T)": 1.181, "ZBL": 1.43, "Kr–C": 1.423, "Molière": 1.511}, "formulas'_errors_in_%_of_r²SCAN's_distance": {"ZBL": 22.1, "Kr–C": 21.5, "Molière": 29.0}, "of_the_methods_but_Hartree–Fock": {"spread_in_%_of_r²SCAN's_distance": 2.5, "against_ZBL": "all stop the atoms closer together"}}, {"energy_eV": 30, "distance_Å": {"r²SCAN": 0.987, "LDA": 0.979, "PBE0": 0.989, "ωB97M-V": 0.993, "Hartree–Fock": 0.999, "MP2": 0.989, "CCSD(T)": 0.991, "ZBL": 1.103, "Kr–C": 1.105, "Molière": 1.194}, "formulas'_errors_in_%_of_r²SCAN's_distance": {"ZBL": 11.8, "Kr–C": 12.0, "Molière": 21.0}, "of_the_methods_but_Hartree–Fock": {"spread_in_%_of_r²SCAN's_distance": 1.4, "against_ZBL": "all stop the atoms closer together"}}, {"energy_eV": 100, "distance_Å": {"r²SCAN": 0.762, "LDA": 0.757, "PBE0": 0.762, "ωB97M-V": 0.764, "Hartree–Fock": 0.766, "MP2": 0.763, "CCSD(T)": 0.763, "ZBL": 0.794, "Kr–C": 0.798, "Molière": 0.869}, "formulas'_errors_in_%_of_r²SCAN's_distance": {"ZBL": 4.3, "Kr–C": 4.7, "Molière": 14.1}, "of_the_methods_but_Hartree–Fock": {"spread_in_%_of_r²SCAN's_distance": 0.9, "against_ZBL": "all stop the atoms closer together"}}, {"energy_eV": 300, "distance_Å": {"r²SCAN": 0.549, "LDA": 0.547, "PBE0": 0.549, "ωB97M-V": 0.549, "Hartree–Fock": 0.55, "MP2": 0.549, "CCSD(T)": 0.549, "ZBL": 0.561, "Kr–C": 0.565, "Molière": 0.603}, "formulas'_errors_in_%_of_r²SCAN's_distance": {"ZBL": 2.2, "Kr–C": 2.9, "Molière": 10.0}, "of_the_methods_but_Hartree–Fock": {"spread_in_%_of_r²SCAN's_distance": 0.4, "against_ZBL": "all stop the atoms closer together"}}, {"energy_eV": 1000, "distance_Å": {"r²SCAN": 0.3577, "LDA": 0.3573, "PBE0": 0.3578, "ωB97M-V": 0.3579, "Hartree–Fock": 0.358, "MP2": 0.3577, "CCSD(T)": 0.3577, "ZBL": 0.3593, "Kr–C": 0.3608, "Molière": 0.3673}, "formulas'_errors_in_%_of_r²SCAN's_distance": {"ZBL": 0.5, "Kr–C": 0.8, "Molière": 2.7}, "of_the_methods_but_Hartree–Fock": {"spread_in_%_of_r²SCAN's_distance": 0.1, "against_ZBL": "all stop the atoms closer together"}}, {"energy_eV": 3000, "distance_Å": {"r²SCAN": 0.2207, "LDA": 0.2205, "PBE0": 0.2207, "ωB97M-V": 0.2208, "Hartree–Fock": 0.2209, "MP2": 0.2208, "CCSD(T)": 0.2208, "ZBL": 0.2215, "Kr–C": 0.2202, "Molière": 0.2168}, "formulas'_errors_in_%_of_r²SCAN's_distance": {"ZBL": 0.3, "Kr–C": -0.3, "Molière": -1.8}, "of_the_methods_but_Hartree–Fock": {"spread_in_%_of_r²SCAN's_distance": 0.1, "against_ZBL": "all stop the atoms closer together"}}]}, "momentum_transfer_cross_section": {"about": "The classical scattering integral of 1 − cos θ over the impact area, at that energy in the centre-of-mass frame, by our own quadrature. A calculated curve counts only where it's positive, so the pair's attraction is left out. The nuclear stopping is the energy that the moving atom loses to one at rest, integrated over the impact area, and so is that area times half its loss in a head-on collision. It's for the elements' mean masses, and leaves out electronic stopping.", "values": [{"energy_eV": 100, "area_Å²": {"r²SCAN": 2.19, "LDA": 2.16, "PBE0": 2.19, "ωB97M-V": 2.2, "Hartree–Fock": 2.21, "MP2": 2.19, "CCSD(T)": 2.2, "ZBL": 2.45, "Kr–C": 2.48, "Molière": 2.94}, "formulas'_errors_in_%_of_r²SCAN's_area": {"ZBL": 12.1, "Kr–C": 13.1, "Molière": 34.0}, "nuclear_stopping": {"Be on Pd": {"energy_in_the_laboratory_eV": 108, "eV_Å²": {"r²SCAN": 34.2, "ZBL": 38.3}}, "Pd on Be": {"energy_in_the_laboratory_eV": 1281, "eV_Å²": {"r²SCAN": 404.0, "ZBL": 453.0}}}}, {"energy_eV": 300, "area_Å²": {"r²SCAN": 1.22, "LDA": 1.21, "PBE0": 1.22, "ωB97M-V": 1.22, "Hartree–Fock": 1.23, "MP2": 1.22, "CCSD(T)": 1.22, "ZBL": 1.28, "Kr–C": 1.29, "Molière": 1.51}, "formulas'_errors_in_%_of_r²SCAN's_area": {"ZBL": 4.5, "Kr–C": 5.9, "Molière": 23.9}, "nuclear_stopping": {"Be on Pd": {"energy_in_the_laboratory_eV": 325, "eV_Å²": {"r²SCAN": 57.2, "ZBL": 59.8}}, "Pd on Be": {"energy_in_the_laboratory_eV": 3843, "eV_Å²": {"r²SCAN": 676.0, "ZBL": 706.0}}}}, {"energy_eV": 1000, "area_Å²": {"r²SCAN": 0.544, "LDA": 0.543, "PBE0": 0.544, "ωB97M-V": 0.545, "Hartree–Fock": 0.545, "MP2": 0.544, "CCSD(T)": 0.544, "ZBL": 0.556, "Kr–C": 0.563, "Molière": 0.613}, "formulas'_errors_in_%_of_r²SCAN's_area": {"ZBL": 2.1, "Kr–C": 3.4, "Molière": 12.6}, "nuclear_stopping": {"Be on Pd": {"energy_in_the_laboratory_eV": 1085, "eV_Å²": {"r²SCAN": 85.0, "ZBL": 86.8}}, "Pd on Be": {"energy_in_the_laboratory_eV": 12808, "eV_Å²": {"r²SCAN": 1000.0, "ZBL": 1030.0}}}}, {"energy_eV": 3000, "area_Å²": {"r²SCAN": 0.23, "LDA": 0.229, "PBE0": 0.23, "ωB97M-V": 0.23, "Hartree–Fock": 0.23, "MP2": 0.23, "CCSD(T)": 0.23, "ZBL": 0.229, "Kr–C": 0.229, "Molière": 0.23}, "formulas'_errors_in_%_of_r²SCAN's_area": {"ZBL": -0.3, "Kr–C": -0.4, "Molière": 0.1}, "nuclear_stopping": {"Be on Pd": {"energy_in_the_laboratory_eV": 3254, "eV_Å²": {"r²SCAN": 108.0, "ZBL": 107.0}}, "Pd on Be": {"energy_in_the_laboratory_eV": 38425, "eV_Å²": {"r²SCAN": 1270.0, "ZBL": 1270.0}}}}]}, "electronic_states": {"about": "In r²SCAN. The screening is the energy as a share of the bare nuclei's repulsion. The spin is the excess of electrons with one spin over those with the other, or 2S. Where S² is well over S(S + 1), the determinant mixes several spin states, and its spin needn't be the true ground state's. Other methods' spins are given where their lowest configuration's differs. A dipole is positive if the second atom's end is. The next configuration's energy is over the lowest's, and is given only where one that was run lies within 1 eV. It has to differ in its numbers of σ, π, δ or φ electrons, or of doubly filled orbitals.", "values": [{"distance_Å": 0.125, "screening": 0.4, "electrons": "21 σ, 21 π, 8 δ", "spin": 2, "S²": 2.0, "highest_filled_level_eV": -4.01, "dipole_D": -0.01, "next_configuration_eV": 0.48, "starts_tried": 10}, {"distance_Å": 0.15, "screening": 0.348, "electrons": "21 σ, 21 π, 8 δ", "spin": 2, "S²": 2.0, "highest_filled_level_eV": -3.98, "dipole_D": -0.03, "next_configuration_eV": 0.43, "starts_tried": 11}, {"distance_Å": 0.2, "screening": 0.273, "electrons": "21 σ, 21 π, 8 δ", "spin": 2, "S²": 2.0, "highest_filled_level_eV": -3.91, "dipole_D": 0.03, "spin_in_other_methods": {"ωB97M-V": 0, "CCSD(T)": 0}, "next_configuration_eV": 0.27, "starts_tried": 11}, {"distance_Å": 0.25, "screening": 0.22, "electrons": "22 σ, 20 π, 8 δ", "spin": 0, "S²": 0.0, "highest_filled_level_eV": -3.95, "dipole_D": -1.86, "next_configuration_eV": 0.68, "starts_tried": 7}, {"distance_Å": 0.3, "screening": 0.176, "electrons": "22 σ, 20 π, 8 δ", "spin": 0, "S²": 0.0, "highest_filled_level_eV": -4.18, "dipole_D": -1.91, "starts_tried": 7}, {"distance_Å": 0.35, "screening": 0.14, "electrons": "22 σ, 20 π, 8 δ", "spin": 0, "S²": 0.0, "highest_filled_level_eV": -4.19, "dipole_D": -2.14, "starts_tried": 7}, {"distance_Å": 0.4, "screening": 0.112, "electrons": "22 σ, 20 π, 8 δ", "spin": 0, "S²": 0.0, "highest_filled_level_eV": -4.15, "dipole_D": -2.38, "starts_tried": 7}, {"distance_Å": 0.45, "screening": 0.0906, "electrons": "22 σ, 20 π, 8 δ", "spin": 0, "S²": 0.0, "highest_filled_level_eV": -4.1, "dipole_D": -2.59, "starts_tried": 7}, {"distance_Å": 0.5, "screening": 0.0744, "electrons": "22 σ, 20 π, 8 δ", "spin": 0, "S²": 0.0, "highest_filled_level_eV": -4.06, "dipole_D": -2.78, "next_configuration_eV": 0.93, "starts_tried": 7}, {"distance_Å": 0.6, "screening": 0.0517, "electrons": "22 σ, 20 π, 8 δ", "spin": 0, "S²": 0.0, "highest_filled_level_eV": -3.95, "dipole_D": -3.36, "next_configuration_eV": 0.75, "starts_tried": 8}, {"distance_Å": 0.7, "screening": 0.0361, "electrons": "22 σ, 20 π, 8 δ", "spin": 0, "S²": 0.0, "highest_filled_level_eV": -3.73, "dipole_D": -4.56, "spin_in_other_methods": {"Hartree–Fock": 2}, "next_configuration_eV": 0.53, "starts_tried": 8}, {"distance_Å": 0.8, "screening": 0.0248, "electrons": "22 σ, 20 π, 8 δ", "spin": 0, "S²": 0.0, "highest_filled_level_eV": -3.43, "dipole_D": -5.4, "spin_in_other_methods": {"Hartree–Fock": 2}, "next_configuration_eV": 0.51, "starts_tried": 8}, {"distance_Å": 0.9, "screening": 0.0164, "electrons": "22 σ, 20 π, 8 δ", "spin": 0, "S²": 0.0, "highest_filled_level_eV": -3.87, "dipole_D": -1.8, "next_configuration_eV": 0.79, "starts_tried": 8}, {"distance_Å": 1.0, "screening": 0.0105, "electrons": "22 σ, 20 π, 8 δ", "spin": 0, "S²": 0.0, "highest_filled_level_eV": -4.59, "dipole_D": -0.12, "starts_tried": 8}, {"distance_Å": 1.1, "screening": 0.00649, "electrons": "22 σ, 20 π, 8 δ", "spin": 0, "S²": 0.0, "highest_filled_level_eV": -5.15, "dipole_D": 0.58, "starts_tried": 6}, {"distance_Å": 1.2, "screening": 0.00373, "electrons": "22 σ, 20 π, 8 δ", "spin": 0, "S²": 0.0, "highest_filled_level_eV": -5.47, "dipole_D": 0.88, "starts_tried": 6}, {"distance_Å": 1.3, "screening": 0.00181, "electrons": "22 σ, 20 π, 8 δ", "spin": 0, "S²": 0.0, "highest_filled_level_eV": -5.6, "dipole_D": 0.99, "starts_tried": 6}, {"distance_Å": 1.4, "screening": 0.00046, "electrons": "22 σ, 20 π, 8 δ", "spin": 0, "S²": 0.0, "highest_filled_level_eV": -5.61, "dipole_D": 0.98, "starts_tried": 10}, {"distance_Å": 1.5, "screening": -0.000495, "electrons": "22 σ, 20 π, 8 δ", "spin": 0, "S²": 0.0, "highest_filled_level_eV": -5.55, "dipole_D": 0.92, "starts_tried": 10}, {"distance_Å": 1.6, "screening": -0.00116, "electrons": "22 σ, 20 π, 8 δ", "spin": 0, "S²": 0.0, "highest_filled_level_eV": -5.46, "dipole_D": 0.85, "starts_tried": 10}]}, "convergence_with_the_basis": [{"distance_Å": 0.2, "r²SCAN_eV": {"double_zeta": 3632.4, "triple_zeta": 3622.0, "quadruple_zeta": 3620.9}, "triple_over_quadruple_in_%": 0.0}, {"distance_Å": 0.6, "r²SCAN_eV": {"double_zeta": 230.4, "triple_zeta": 228.3, "quadruple_zeta": 228.0}, "triple_over_quadruple_in_%": 0.1}, {"distance_Å": 1.0, "r²SCAN_eV": {"double_zeta": 28.45, "triple_zeta": 27.88, "quadruple_zeta": 27.82}, "triple_over_quadruple_in_%": 0.2}, {"distance_Å": 1.3, "r²SCAN_eV": {"double_zeta": 3.95, "triple_zeta": 3.692, "quadruple_zeta": 3.662}, "triple_over_quadruple_in_%": 0.8}], "against_VASP": {"about": "How close VASP's PAW files can come. These are other runs than those above: r²SCAN without spin and with Fermi smearing of 0.3 eV, for the pair and its atoms, so that both codes treat spin and occupations alike. The values are free energies. VASP had its PBE-made files, a cubic box of 11 Å and the stated cutoff. Its error is against PySCF with all electrons, and includes those of its frozen cores, its overlapping spheres, its cutoff and its box, and that of PySCF's basis. The box's reached 3.5% in tests with Cs, at 3 eV. VASP's error is given as a percentage only where the all-electron repulsion is over 3 eV. A null is a run that didn't converge or finish, as VASP's may not where its spheres overlap far.", "values": [{"distance_Å": 0.6, "all_electrons_eV": 228.5, "VASP_eV": {"Be and Pd at 400 eV": 109.4, "Be_sv and Pd_pv at 400 eV": 294.2, "Be_sv_GW and Pd_sv_GW at 900 eV": 285.2}, "error_in_%": {"Be and Pd at 400 eV": -52.1, "Be_sv and Pd_pv at 400 eV": 28.8, "Be_sv_GW and Pd_sv_GW at 900 eV": 24.8}}, {"distance_Å": 0.7, "all_electrons_eV": 137.0, "VASP_eV": {"Be and Pd at 400 eV": 69.27, "Be_sv and Pd_pv at 400 eV": 170.7, "Be_sv_GW and Pd_sv_GW at 900 eV": 158.9}, "error_in_%": {"Be and Pd at 400 eV": -49.4, "Be_sv and Pd_pv at 400 eV": 24.6, "Be_sv_GW and Pd_sv_GW at 900 eV": 16.0}}, {"distance_Å": 0.8, "all_electrons_eV": 82.35, "VASP_eV": {"Be and Pd at 400 eV": 45.1, "Be_sv and Pd_pv at 400 eV": 94.4, "Be_sv_GW and Pd_sv_GW at 900 eV": 91.12}, "error_in_%": {"Be and Pd at 400 eV": -45.2, "Be_sv and Pd_pv at 400 eV": 14.6, "Be_sv_GW and Pd_sv_GW at 900 eV": 10.6}}, {"distance_Å": 0.9, "all_electrons_eV": 48.58, "VASP_eV": {"Be and Pd at 400 eV": 29.57, "Be_sv and Pd_pv at 400 eV": 50.54, "Be_sv_GW and Pd_sv_GW at 900 eV": 52.74}, "error_in_%": {"Be and Pd at 400 eV": -39.1, "Be_sv and Pd_pv at 400 eV": 4.0, "Be_sv_GW and Pd_sv_GW at 900 eV": 8.6}}, {"distance_Å": 1.0, "all_electrons_eV": 28.12, "VASP_eV": {"Be and Pd at 400 eV": 19.2, "Be_sv and Pd_pv at 400 eV": 27.19, "Be_sv_GW and Pd_sv_GW at 900 eV": 30.08}, "error_in_%": {"Be and Pd at 400 eV": -31.7, "Be_sv and Pd_pv at 400 eV": -3.3, "Be_sv_GW and Pd_sv_GW at 900 eV": 7.0}}, {"distance_Å": 1.1, "all_electrons_eV": 15.89, "VASP_eV": {"Be and Pd at 400 eV": 12.13, "Be_sv and Pd_pv at 400 eV": 15.11, "Be_sv_GW and Pd_sv_GW at 900 eV": 16.7}, "error_in_%": {"Be and Pd at 400 eV": -23.6, "Be_sv and Pd_pv at 400 eV": -4.9, "Be_sv_GW and Pd_sv_GW at 900 eV": 5.1}}, {"distance_Å": 1.2, "all_electrons_eV": 8.496, "VASP_eV": {"Be and Pd at 400 eV": 7.171, "Be_sv and Pd_pv at 400 eV": 8.553, "Be_sv_GW and Pd_sv_GW at 900 eV": 8.862}, "error_in_%": {"Be and Pd at 400 eV": -15.6, "Be_sv and Pd_pv at 400 eV": 0.7, "Be_sv_GW and Pd_sv_GW at 900 eV": 4.3}}, {"distance_Å": 1.3, "all_electrons_eV": 3.952, "VASP_eV": {"Be and Pd at 400 eV": 3.615, "Be_sv and Pd_pv at 400 eV": 4.484, "Be_sv_GW and Pd_sv_GW at 900 eV": 4.152}, "error_in_%": {"Be and Pd at 400 eV": -8.5, "Be_sv and Pd_pv at 400 eV": 13.5, "Be_sv_GW and Pd_sv_GW at 900 eV": 5.1}}, {"distance_Å": 1.4, "all_electrons_eV": 1.128, "VASP_eV": {"Be and Pd at 400 eV": 1.101, "Be_sv and Pd_pv at 400 eV": 1.665, "Be_sv_GW and Pd_sv_GW at 900 eV": 1.243}}, {"distance_Å": 1.5, "all_electrons_eV": -0.619, "VASP_eV": {"Be and Pd at 400 eV": -0.59, "Be_sv and Pd_pv at 400 eV": -0.284, "Be_sv_GW and Pd_sv_GW at 900 eV": -0.554}}, {"distance_Å": 1.6, "all_electrons_eV": -1.669, "VASP_eV": {"Be and Pd at 400 eV": -1.652, "Be_sv and Pd_pv at 400 eV": -1.509, "Be_sv_GW and Pd_sv_GW at 900 eV": -1.634}}, {"distance_Å": 1.8, "all_electrons_eV": -2.542, "VASP_eV": {"Be and Pd at 400 eV": -2.552, "Be_sv and Pd_pv at 400 eV": -2.52, "Be_sv_GW and Pd_sv_GW at 900 eV": -2.528}}]}, "run_times": ["a free atom's levels in PySCF, in r²SCAN and then Hartree–Fock, to choose its frozen core, 2 runs (1 atoms): 2 to 4 s each on 16 vCPUs (AMD EPYC).", "all-electron runs of a free atom in PySCF: a search of its configurations in r²SCAN, and then LDA, PBE0, ωB97M-V, Hartree–Fock, MP2 and CCSD(T), 2 runs (1 atoms): 8 to 82 s each on 16 vCPUs (AMD EPYC).", "all-electron runs of the pair at each distance in PySCF: a search of its configurations in r²SCAN, and then LDA, PBE0, ωB97M-V, Hartree–Fock, MP2 and CCSD(T) (2 atoms): 1,259 s on 32 vCPUs (AMD EPYC).", "a search of the pair's configurations, in all-electron Hartree–Fock in PySCF (2 atoms): 263 s on 16 vCPUs (AMD EPYC).", "all-electron runs of a free atom in PySCF, from each high-spin filling of its s and d orbitals: r²SCAN, LDA, PBE0, ωB97M-V, Hartree–Fock, MP2 and CCSD(T) (1 atoms): 130 s on 16 vCPUs (AMD EPYC).", "all-electron r²SCAN single points without spin in PySCF, of the pair and its atoms (2 atoms): 58 s on 16 vCPUs (AMD EPYC)."]}